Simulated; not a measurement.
{"formula": "Y6Sn2SbTe3", "space_group": "C2/m", "property": "Mössbauer parameters", "of": {"nucleus": "121Sb"}, "method": {"name": "r²SCAN+rVV10", "program": "dft", "known_error": "In our tests its isomer shifts missed 16 measured ones by 0.5 mm/s on average, and its quadrupole couplings missed 83 measured ones of various elements, three of them Sb's, by 10% in the median."}, "notes": ["The parameters are for atoms at rest. Velocities are for the γ ray of 37.13 keV. The coupling is eQVzz, for the ground level's tabulated quadrupole moment Q of −543 mb (Stone, IAEA, INDC(NDS)-0833, 2021).", "The isomer shift is against InSb, from the density at the nucleus by a straight line that is fitted to the measured shifts of 16 sites. In our tests that line put InSb itself at +0.47 mm/s, and not at zero. How well it ranks similar crystals hasn't been tested.", "Spin–orbit coupling is left out, which can move the gradients at and beside Sn, Sb and Te. In our tests it moved some heavy elements' by next to nothing, and Bi's in Bi₂Se₃ by over half."], "caution": "Some of these results are doubtful; see the notes after them.", "values": {"sites": {"Sb": {"isomer_shift_mm_per_s": 1.63, "quadrupole_coupling_mm_per_s": -0.85, "Vzz_1e21_V_per_m2": 1.94, "asymmetry": 0.52, "Vzz_axis": "at 55° to its shortest bond (to Y)"}}}, "structure": {"cell": {"a": 19.094, "b": 4.375, "c": 8.763, "beta": 103.32}, "sites": [["Y", "4i", 0.1649, 0, 0.0936], ["Y", "4i", 0.1699, 0, 0.575], ["Y", "4i", 0.4953, 0, 0.7547], ["Sn", "4i", 0.3334, 0, 0.6672], ["Sb", "2a", 0, 0, 0], ["Te", "2c", 0, 0, 0.5], ["Te", "4i", 0.3347, 0, 0.1663]], "relaxed_in": "r²SCAN+rVV10", "starting_structure": "a calculated one from the Alexandria database"}, "ground_state": {"method": "r²SCAN+rVV10", "program": "dft", "energy_above_hull_meV_per_atom": 0, "magnetic_order": "none"}, "notes_on_the_results": {"notes": ["At Sb, a coarser mesh of k-points changes the quadrupole coupling by 0.05 mm/s.", "By Löwdin's projections, Sb's valence shell holds 1.51 s and 4.02 p electrons, of which the p orbital along the axis of Vzz holds 1.35 electrons, and the two across it 1.33 each on average. These counts move charge from anions to cations, so they compare only between sites with like neighbours, and to about 0.03 electron. In our tests an imbalance of under 0.2 electron followed the gradient poorly. In a few test crystals an s electron was worth about −19 mm/s of shift, and a p electron +1."]}, "run_times": {"this_property": ["r²SCAN+rVV10 single point with electric field gradients, 2 runs (12 atoms): 20 s (288 k-points) and 28 s (600 k-points) on 16 vCPUs (AMD EPYC).", "r²SCAN+rVV10 single point (12 atoms, 288 k-points): 27 s on 16 vCPUs (AMD EPYC).", "Together these used 20 vCPU-minutes."]}}